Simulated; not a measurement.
{"formula": "K4CaU3S12", "space_group": "Im-3m", "property": "orbital make-up of the electronic states", "method": {"name": "r²SCAN+rVV10, with Löwdin's projections of the states", "program": "our DFT code", "known_error": "In our tests on 61 crystals, our DFT code and VASP agreed within 0.05 eV on a centre and 1 point on a share nine times in ten, but another choice of orbitals often changes a share by 10 to 60% of itself, and typically moves a centre by 0.1 eV, or by 0.3 for an early metal's d and 0.7 for a metal's p."}, "notes": ["Our DFT code projects the states on free atoms' orbitals, made orthogonal by Löwdin's method, and our own script averages over energy, so counts and shares are approximate.", "A shell's centre is the mean energy of the middle 80% of its filled states, over all its element's atoms, and its marks are the means around their 10% and 90% points. Its count includes its share of the bonds, so a formally empty shell has one too.", "Energies are from the valence-band top, and states are counted down to −12 eV, or −17 for K 3p, U 6d and S 3p. A shell may have gaps between its marks, so its centre is a mean and needn't be a level. Weight in a distant band can pull a mark far out, and the centre too.", "In reality the 5f states of U are much changed by spin–orbit coupling and by correlation, which are left out, so their figures are only a rough guide.", "The shares of the highest filled and the lowest empty state are means over any states that are degenerate with them. Those within 0.3 eV can differ, since a flatter band nearby can outweigh that state.", "The rest of the states lies in shells that aren't named, such as most elements' outer s, or in no orbital, as between the atoms. Most metals' empty p shells aren't projected on, so their neighbours' counts and shares take in part of that weight.", "The empty d shell of Ca is projected on for the shares, and not for the counts.", "The d shells of Ca and U are wide enough to take in part of the neighbours' states, so their weight in the filled states can be too high.", "The remaining notes are on the crystal's structure and ground state.", "The ground state's two gaps alone don't show whether spin–orbit coupling has inverted the bands.", "With spin–orbit coupling a gap in r²SCAN+rVV10 is usually too narrow, unless the bands are inverted, so it needn't be nearer the real one than the gap without."], "caution": "The crystal's structure or ground state is in some doubt; see the notes after the results.", "structure": {"cell": {"a": 10.315}, "sites": [["K", "8c", 0.25, 0.25, 0.25], ["Ca", "2a", 0, 0, 0], ["U", "6b", 0, 0.5, 0.5], ["S", "12d", 0.25, 0, 0.5], ["S", "12e", 0.2639, 0, 0]], "relaxed_in": "r²SCAN+rVV10", "starting_structure": "a calculated one from the Alexandria database"}, "values": {"filled_shells": {"K 3p": {"electrons_per_atom": 6.0, "centre_eV": -13.35, "lower_mark_eV": -13.4, "upper_mark_eV": -13.3}, "U 6d": {"electrons_per_atom": 3.0, "centre_eV": null, "lower_mark_eV": null, "upper_mark_eV": -2.1}, "U 5f": {"electrons_per_atom": 2.8, "centre_eV": -1.68, "lower_mark_eV": -2.6, "upper_mark_eV": -0.9}, "S 3p": {"electrons_per_atom": 4.5, "centre_eV": -2.12, "lower_mark_eV": -3.5, "upper_mark_eV": -0.8}}, "shares_within_0.3_eV_of_the_valence_band_top_percent": {"S 3p": 93, "U 5f": 6, "the rest": 1}, "shares_within_0.3_eV_of_the_conduction_band_bottom_percent": {"U 5f": 95, "S 3p": 3, "U 6d": 1, "the rest": 1}, "shares_of_the_highest_filled_state_percent": {"S 3p": 100}, "shares_of_the_lowest_empty_state_percent": {"U 5f": 98, "the rest": 2}}, "ground_state": {"method": "r²SCAN+rVV10", "program": "our DFT code", "energy_above_hull_meV_per_atom": 94, "magnetic_order": "none"}, "notes_on_the_results": {"notes": ["Part of U 6d lies far down, among the s bands, which pull its lower mark down to −12.1 eV, and can pull its centre too, which comes out at −4.79 eV, so neither is given as a value.", "The highest energy at which K 3p holds most of the states is −13.32 eV, and the next band begins 0.55 eV above that.", "The remaining notes are on the crystal's structure and ground state.", "At its size, the gap in r²SCAN+rVV10 is typically 20 to 40% too narrow, by our tests, and can be under half the real one."]}, "run_times": {"this_property": ["Our DFT code, r²SCAN+rVV10 single point with density of states, 2 runs (20 atoms, 4×4×4 k-mesh, 8×8×8 k-mesh for the density of states): 36 to 38 s each on 16 vCPUs (Intel Xeon).", "Of these, the runs added for the analysis of the shells (methods run: r²SCAN+rVV10) used 9.6 vCPU-minutes.", "Of these, the runs added for the analysis of the band edges (methods run: r²SCAN+rVV10) used 10 vCPU-minutes.", "A calculation may also rest on runs that weren't added for it."]}}